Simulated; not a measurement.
{"formula": "SrPb5Se6", "space_group": "C2/m", "property": "electric field gradients and quadrupole couplings", "method": {"name": "r²SCAN+rVV10", "program": "dft", "known_error": "In our tests on 74 crystals, 83 quadrupole couplings of various elements lay typically 10% from the measured ones, and within 25% four times in five, though small ones can be far off."}, "notes": ["The gradients are for atoms at rest. Vzz is the tensor's principal value of largest size. A coupling is the size of eQVzz/h, for the isotope's tabulated quadrupole moment Q (Stone, IAEA, INDC(NDS)-0833, 2021). A site's number counts its element's sites in the structure's order.", "Spin–orbit coupling is left out, which can move the gradients at and beside Pb. In our tests it moved some heavy elements' by next to nothing, and Bi's in Bi₂Se₃ by over half.", "We haven't compared a gradient at Pb1, Pb2 and Pb3 with measurement, so the known error doesn't cover it.", "The remaining notes are on the crystal's structure and ground state.", "Without spin–orbit coupling, the gap in r²SCAN+rVV10 of a compound of Pb, Bi or Po can be far wider than the real one, as it is in PbTe and Bi₂Te₃.", "With spin–orbit coupling a gap in r²SCAN+rVV10 is usually too narrow, so it needn't be nearer the real one than the gap without."], "values": {"sites": {"Sr": {"Vzz_1e21_V_per_m2": -0.073, "asymmetry": 0.56, "Vzz_axis": "at 13° to its shortest bond (to Se)", "isotope": "87Sr", "quadrupole_coupling_size_MHz": 0.536, "highest_NQR_line_MHz": 0.087}, "Pb1": {"Vzz_1e21_V_per_m2": 2.98, "asymmetry": 0.39}, "Pb2": {"Vzz_1e21_V_per_m2": -0.55, "asymmetry": 0.08}, "Pb3": {"Vzz_1e21_V_per_m2": -1.55, "asymmetry": 0.02}, "Se1": {"Vzz_1e21_V_per_m2": -7.72, "asymmetry": 0.02}, "Se2": {"Vzz_1e21_V_per_m2": -7.67, "asymmetry": 0.01}}}, "structure": {"cell": {"a": 7.548, "b": 13.071, "c": 7.547, "beta": 109.47}, "sites": [["Sr", "2a", 0, 0, 0], ["Pb", "2d", 0, 0.5, 0.5], ["Pb", "4g", 0, 0.3337, 0], ["Pb", "4h", 0, 0.1668, 0.5], ["Se", "4i", 0.2509, 0, 0.7501], ["Se", "8j", 0.2495, 0.3327, 0.7499]], "relaxed_in": "r²SCAN+rVV10", "starting_structure": "a calculated one from the Alexandria database"}, "ground_state": {"method": "r²SCAN+rVV10", "program": "dft", "energy_above_hull_meV_per_atom": 7, "magnetic_order": "none"}, "run_times": {"this_property": ["r²SCAN+rVV10 single point with electric field gradients (12 atoms, 5×5×5 k-mesh): 6 s on 16 vCPUs (AMD EPYC)."]}}